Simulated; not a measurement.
{"formula": "La2TiPt3Si4", "space_group": "P-4m2", "property": "plasma frequency and Fermi velocity", "method": {"name": "r²SCAN", "program": "The DFT code and BoltzTraP2 26.3.1", "known_error": "In our tests on 28 metals, its plasma frequencies missed the measured ones by 13% in the median and were mostly too high, most of all in the magnets Fe and FeSn, at 1.7 and 2.6 times the measured."}, "notes": ["BoltzTraP2 interpolated the bands from 276 irreducible k-points. The sums over the Fermi surface are at 300 K, without spin–orbit coupling. The plasma frequency is Drude's, unscreened. All electrons are taken to have one mean free path λ, which isn't calculated. Correlations that make electrons heavier are left out."], "values": {"plasma_frequency_eV": 3.1, "rms_fermi_velocity_1e5_m_per_s": 4.29, "resistivity_times_mean_free_path_1e-16_ohm_m2": 24.9, "lowest_plasma_frequency_eV": 0.94, "highest_plasma_frequency_eV": 3.73, "resistivity_times_mean_free_path_along_best_axis_1e-16_ohm_m2": 17.5, "resistivity_times_mean_free_path_along_worst_axis_1e-16_ohm_m2": 171}, "structure": {"cell": {"a": 4.241, "c": 10.357}, "sites": [["La", "2g", 0, 0.5, 0.2591], ["Ti", "1a", 0, 0, 0], ["Pt", "1b", 0.5, 0.5, 0], ["Pt", "2g", 0, 0.5, 0.6163], ["Si", "1c", 0.5, 0.5, 0.5], ["Si", "1d", 0, 0, 0.5], ["Si", "2g", 0, 0.5, 0.8603]], "relaxed_in": "r²SCAN", "starting_structure": "a calculated one from the Alexandria database"}, "ground_state": {"method": "r²SCAN", "program": "dft", "energy_above_hull_meV_per_atom": 12, "magnetic_order": "none"}, "notes_on_the_results": {"notes": ["The plasma frequency is 3.73 eV in the ab plane and 0.94 along c, with a root mean square of 3.10. On their own k-mesh, these sums have 0.37 states per eV and atom at the Fermi level.", "The resistivity times λ is 17.5 × 10⁻¹⁶ Ω m² in the ab plane and 171 along c, with a harmonic mean of 24.9."]}, "run_times": {"this_property": ["r²SCAN single point with band energies (10 atoms, 256 k-points, bands at 50 k-points): 25 s on 4 vCPUs (AMD EPYC).", "r²SCAN single point with band energies, 4 runs (10 atoms, 256 k-points): from 13 s (bands at 126 k-points) to 31 s (bands at 320 k-points) on 16 vCPUs, summing to 87 s.", "BoltzTraP2, band interpolation and Boltzmann transport, 3 runs (10 atoms, 6 bands): from 2 s (50 irreducible k-points) to 3 s (276 irreducible k-points) on 4 vCPUs (AMD EPYC), summing to 8 s.", "Together these used 25 vCPU-minutes."]}}